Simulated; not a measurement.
{"formula": "Mg2Ag2Zn3", "space_group": "C2/m", "property": "electric field gradients and quadrupole couplings", "method": {"name": "r²SCAN", "program": "dft", "known_error": "In our tests on 74 crystals, 83 quadrupole couplings of various elements lay typically 10% from the measured ones, and within 25% four times in five, though small ones can be far off."}, "notes": ["The gradients are for atoms at rest. Vzz is the tensor's principal value of largest size. A coupling is the size of eQVzz/h, for the isotope's tabulated quadrupole moment Q (Stone, IAEA, INDC(NDS)-0833, 2021). A site's number counts its element's sites in the structure's order."], "caution": "Some of these results are doubtful; see the notes after them.", "structure": {"cell": {"a": 9.226, "b": 4.383, "c": 6.415, "beta": 110.77}, "sites": [["Mg", "4i", 0.3559, 0, 0.2516], ["Ag", "4i", 0.3567, 0, 0.7983], ["Zn", "2a", 0, 0, 0], ["Zn", "4i", 0.1113, 0, 0.4304]], "relaxed_in": "r²SCAN", "starting_structure": "a calculated one from the Alexandria database"}, "values": {"sites": {"Mg": {"Vzz_1e21_V_per_m2": -0.65, "asymmetry": 0.76, "isotope": "25Mg", "quadrupole_coupling_size_MHz": 3.12, "highest_NQR_line_MHz": 0.858}, "Ag": {"Vzz_1e21_V_per_m2": 7.23, "asymmetry": 0.24}, "Zn1": {"Vzz_1e21_V_per_m2": 7.89, "asymmetry": 0.01, "Vzz_axis": "at 69° to its shortest bond (to Zn)", "isotope": "67Zn", "quadrupole_coupling_size_MHz": 23.3, "highest_NQR_line_MHz": 6.98}, "Zn2": {"Vzz_1e21_V_per_m2": -2.52, "asymmetry": 0.34, "Vzz_axis": "at 57° to its shortest bond (to Zn)", "isotope": "67Zn", "quadrupole_coupling_size_MHz": 7.44, "highest_NQR_line_MHz": 2.18}}}, "ground_state": {"method": "r²SCAN", "program": "dft", "energy_above_hull_meV_per_atom": 60, "magnetic_order": "none"}, "notes_on_the_results": {"notes": ["At Mg and Ag, a coarser mesh of k-points may change the gradient by up to a quarter, or by 0.04 × 10²¹ V/m² where it is small."]}, "run_times": {"this_property": ["r²SCAN single point with electric field gradients, 2 runs (7 atoms): 17 s (1,728 k-points) and 30 s (3,388 k-points) on 16 vCPUs (AMD EPYC)."]}}